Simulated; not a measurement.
{"formula": "Ca3AuAl3Si2", "space_group": "P-62m", "property": "plasma frequency and Fermi velocity", "method": {"name": "r²SCAN", "program": "The DFT code and BoltzTraP2 26.3.1", "known_error": "In our tests on 28 metals, its plasma frequencies missed the measured ones by 13% in the median and were mostly too high, most of all in the magnets Fe and FeSn, at 1.7 and 2.6 times the measured."}, "notes": ["BoltzTraP2 interpolated the bands from 231 irreducible k-points. The sums over the Fermi surface are at 300 K, without spin–orbit coupling. The plasma frequency is Drude's, unscreened. All electrons are taken to have one mean free path λ, which isn't calculated. Correlations that make electrons heavier are left out."], "caution": "Some of these results are doubtful; see the notes after them.", "structure": {"cell": {"a": 6.934, "c": 4.382}, "sites": [["Ca", "3f", 0.4274, 0, 0], ["Au", "1a", 0, 0, 0], ["Al", "3g", 0.7585, 0, 0.5], ["Si", "2d", "1/3", "2/3", 0.5]], "relaxed_in": "r²SCAN", "starting_structure": "a calculated one from the Alexandria database"}, "values": {"plasma_frequency_eV": 1.37, "rms_fermi_velocity_1e5_m_per_s": 3.26, "resistivity_times_mean_free_path_1e-16_ohm_m2": 95.9, "lowest_plasma_frequency_eV": 1.26, "highest_plasma_frequency_eV": 1.42, "resistivity_times_mean_free_path_along_best_axis_1e-16_ohm_m2": 89.6, "resistivity_times_mean_free_path_along_worst_axis_1e-16_ohm_m2": 112}, "ground_state": {"method": "r²SCAN", "program": "dft", "energy_above_hull_meV_per_atom": 0, "magnetic_order": "none"}, "notes_on_the_results": {"notes": ["The plasma frequency is 1.42 eV in the ab plane and 1.26 along c, with a root mean square of 1.37. On their own k-mesh, these sums have 0.14 states per eV and atom at the Fermi level.", "The resistivity times λ is 89.6 × 10⁻¹⁶ Ω m² in the ab plane and 112 along c, with a harmonic mean of 95.9.", "In this method it has few carriers, whose number rests on a slight overlap of the bands, so these figures are only rough."]}, "run_times": {"this_property": ["r²SCAN single point with band energies, 2 runs (9 atoms, 324 k-points): 18 s (bands at 48 k-points) and 18 s (bands at 112 k-points) on 4 vCPUs (AMD EPYC).", "r²SCAN single point with band energies, 3 runs (9 atoms, 324 k-points): from 9 s (bands at 231 k-points) to 13 s (bands at 320 k-points) on 16 vCPUs (AMD EPYC), summing to 34 s.", "BoltzTraP2, band interpolation and Boltzmann transport, 3 runs (9 atoms): from 4 s (5 bands, 48 irreducible k-points) to 5 s (6 bands, 231 irreducible k-points) on 4 vCPUs (AMD EPYC), summing to 14 s.", "Together these used 12 vCPU-minutes."]}}